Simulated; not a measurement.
{"subject": "Segregation of H as an interstitial to the coincidence interface of B20 CoSi(001) with Ti-terminated TiN(111)", "series": ["Guests as interstitials at the coincidence interface of B20 CoSi(001) with Ti-terminated TiN(111), in which the guest changes", "H as an interstitial at the interfaces of CoSi (B20), in which the other material or the faces that meet changes"], "method": "Plane-wave PAW r²SCAN, at a cutoff of 510 eV, with no spin–orbit coupling, zero-point energy or entropy. The periodic cell has 249 sites and one guest for every 1.15 nm² of the interface, 8.8 Å from its images. Its size is fixed, and its second interface, whose atoms are held, is 13.7 Å away across the CoSi. The learned potential PET-MAD proposed forms at the interface from 66 starts. r²SCAN relaxed 10 of those forms, mostly the likeliest to be lowest. The perfect crystal, in a cell of 128 sites, was searched likewise. One of the forms at the interface came instead from our search for this guest's hops. Throughout, the perfect crystal included, the guest is an added atom. It may prefer another sort of site, which isn't compared here. A guest beside a vacancy wasn't tried, and a large one may lie lower there. Nor was it tried on the sites of the TiN or inside that, where it may lie lower. Relaxations ran to 0.015 eV/Å, looser than the program's default, on 3 k-points with a Gaussian smearing of 0.25 eV. Each energy is a single point on 22 k-points, at a smearing of 0.15 eV, with a search for lower electronic states, extrapolated to no smearing. In those the program solves a few k-points and interpolates to the rest, which isn't its default, and the search's trials take a coarser mesh. The other cells' meshes are about as dense. The other methods are such single points on r²SCAN's lowest structures, scaled to their own volume of CoSi: PBEsol (480 eV, lengths × 1.0007) and RPBE (480 eV, lengths × 1.0174). Neighbours are an element's atoms up to 1.25 times as far as its nearest. A segregation energy is a form's energy less that of the guest's lowest form in the perfect crystal, so a negative one means that the interface binds it. Whether the guest would dissolve or precipitate isn't tested.", "known_errors": "In our tests on 6 cases at interfaces, twice the area moved the lowest segregation energy by 0.04 eV on average (8% of the mean size, and at most 0.11 eV), and the change in the work of separation by 0.07 eV on average (8% of the mean size, and at most 0.18 eV). Harder searches on other potentials found a form over 0.05 eV lower, in the bulk or at the interface, in none of 20 random cases, and on the faces in 4 of 20. None of those tests had a compound wire or SiO2. An added guest in a conducting compound has many forms. ", "lab_check": "Too few measurements could be compared to pass or fail our segregation energies at interfaces. Against the only one, a loosely measured enthalpy at Al's interface with Al₂O₃, r²SCAN bound the guest too weakly, by 57% of the measured size.", "clean_interface": {"method": "r²SCAN", "surface_cells_of_wire_and_partner": [6, 15], "angle_between_their_shortest_lattice_vectors_deg": 0.0, "wire_strain_percent": 0, "partner_principal_strains_percent": [1.5, -2.4], "wire_thickness_A": 13.7, "partner_thickness_A": 9.4, "wire_atoms_in_a_full_layer": 24, "wire_atoms_added_at_the_interface": 0, "wires_outer_layers": [{"atoms": 24, "spacing_from_the_partners_first_layer_A": 2.4}], "pairs_across_the_interface": {"Co-N": {"shortest_A": 3.25}, "Co-Ti": {"shortest_A": 2.31, "within_3.43_A": {"pairs_per_nm2": 25.2, "mean_A": 2.88}}, "Si-N": {"shortest_A": 3.25}, "Si-Ti": {"shortest_A": 2.39, "within_3.25_A": {"pairs_per_nm2": 22.6, "mean_A": 2.79}}}, "work_of_separation_J_m2": 3.92, "work_of_parting_one_layer_within_the_wire_J_m2": 3.14, "doubts": ["Some of these results are doubtful; see the notes after them."], "found_by": "learned potentials' searches over translations and the number of the wire's formula units, with the lowest forms relaxed in r²SCAN. The orientation and termination were chosen, and the interface was kept sharp.", "notes_on_the_results": {"doubts": ["It has an electronic state 0.20 eV a cell below the one in which it was relaxed."]}}, "doubts": ["Some of these results are doubtful; see the notes after them."], "in_the_perfect_crystal": [{"form": "interstitial", "r²SCAN": {"nearest_site_of_the_clean_cell_A": 1.65, "guest_to_neighbours_A": {"Co": [1.65, 1.65, 1.65], "Si": [2.07, 2.07, 2.07, 2.31]}, "guest_Voronoi_volume_A3": 6.2, "largest_move_of_the_host_A": 0.09, "guest_Bader_charge_e": -0.28}}, {"form": "interstitial", "r²SCAN": {"nearest_site_of_the_clean_cell_A": 1.39, "guest_to_neighbours_A": {"Co": [1.44], "Si": [1.76, 1.76, 1.76]}, "guest_Voronoi_volume_A3": 6.5, "largest_move_of_the_host_A": 0.14, "guest_Bader_charge_e": -0.65, "above_the_lowest_eV": 1.13}}], "at_the_interface": [{"form": "interstitial, 0.2 Å from the plane, towards the TiN", "such_places_per_nm2": 0.87, "r²SCAN": {"nearest_site_of_the_clean_cell_A": 1.53, "guest_to_neighbours_A": {"Co": [1.58], "Ti": [1.89, 1.92, 1.93]}, "guest_Voronoi_volume_A3": 8.7, "largest_move_of_the_host_A": 0.06, "guest_Bader_charge_e": -0.57, "segregation_energy_eV": -1.2}}, {"form": "interstitial, 0.2 Å from the plane, towards the TiN", "such_places_per_nm2": 0.87, "r²SCAN": {"nearest_site_of_the_clean_cell_A": 1.65, "guest_to_neighbours_A": {"Co": [1.68], "Ti": [1.91, 1.91, 2.0]}, "guest_Voronoi_volume_A3": 8.7, "largest_move_of_the_host_A": 0.15, "guest_Bader_charge_e": -0.56, "segregation_energy_eV": -1.07}}, {"form": "interstitial, 0.3 Å from the plane, towards the TiN", "such_places_per_nm2": 0.87, "r²SCAN": {"nearest_site_of_the_clean_cell_A": 1.48, "guest_to_neighbours_A": {"Co": [1.56], "Ti": [1.86, 1.9, 1.9]}, "guest_Voronoi_volume_A3": 8.3, "largest_move_of_the_host_A": 0.14, "guest_Bader_charge_e": -0.57, "segregation_energy_eV": -1.03}}, {"form": "interstitial, 0.2 Å from the plane, towards the TiN", "such_places_per_nm2": 0.87, "r²SCAN": {"nearest_site_of_the_clean_cell_A": 1.84, "guest_to_neighbours_A": {"Ti": [1.84, 1.92, 1.95], "Co": [1.91], "Si": [2.39, 2.91, 2.98]}, "guest_Voronoi_volume_A3": 8.9, "largest_move_of_the_host_A": 0.1, "guest_Bader_charge_e": -0.58, "segregation_energy_eV": -1.01}}, {"form": "interstitial, 0.3 Å from the plane, towards the TiN", "such_places_per_nm2": 0.87, "r²SCAN": {"nearest_site_of_the_clean_cell_A": 1.83, "guest_to_neighbours_A": {"Ti": [1.83, 1.84, 1.88], "Si": [2.19, 2.49], "N": [2.51, 2.52, 2.55]}, "guest_Voronoi_volume_A3": 9.0, "largest_move_of_the_host_A": 0.12, "guest_Bader_charge_e": -0.59, "segregation_energy_eV": -0.99}}, {"form": "interstitial, 0.3 Å from the plane, towards the TiN", "such_places_per_nm2": 0.87, "r²SCAN": {"nearest_site_of_the_clean_cell_A": 1.51, "guest_to_neighbours_A": {"Co": [1.55], "Ti": [1.86, 1.9, 1.94]}, "guest_Voronoi_volume_A3": 8.3, "largest_move_of_the_host_A": 0.1, "guest_Bader_charge_e": -0.55, "segregation_energy_eV": -0.97}}], "lowest_form": {"segregation_energy_eV": {"r²SCAN": -1.2, "PBEsol": -1.05, "RPBE": -1.08}, "agreement": "The methods agree on the sign. In r²SCAN, PBEsol and RPBE the interface binds the guest. They span 0.15 eV, or 12% of the largest."}, "cohesion": {"method": "The cell is parted between its two materials by 13 Å of vacuum, with a dipole correction, and relaxed. The change in the work of separation is the guest's energy on the faces less that in its lowest form at the interface (Rice and Wang's measure), so a positive one strengthens it and a negative one embrittles it. This is ideal brittle parting, with no plasticity, and it matters only as far as the guest gathers there. r²SCAN relaxed 6 of the potential's forms on the faces. The two materials stay joined at the cell's second interface.", "lab_check": "This sort missed its lab check, of the sign of a guest's effect on adhesion. With the guest in the lowest form that counted on either face, r²SCAN (in some cases r²SCAN+rVV10) had the right sign in 12 of 13 cases where it lowers a measured adhesion, and in 6 of 11 where it raises one (3 of 11 before we found values on oxides' faces unsound, and stopped counting them). With the guest kept on the wire's face those were 9 of 13 and 9 of 11. Most of the measurements are loose, and a bare face can be far more reactive than a real one.", "doubts": ["Some of these results are doubtful; see the notes after them."], "with_the_guest_on_the_face_of_the_wire": {"form": "added, 1.2 Å beyond the outermost plane of the face of CoSi", "r²SCAN": {"guest_to_neighbours_A": {"Co": [1.67], "Si": [1.67]}, "largest_move_of_the_host_A": 0.09, "guest_Bader_charge_e": -0.57, "change_in_work_function_eV": -0.04, "segregation_energy_eV": -1.29}, "change_in_work_of_separation_eV_per_guest": {"r²SCAN": -0.1, "PBEsol": 0.08, "RPBE": 0.01}, "at_this_coverage": {"r²SCAN": {"J_m2": -0.01, "percent_of_the_clean_work": -0.4}}, "agreement": "The methods disagree on the sign. In r²SCAN it lowers the work of this parting, which isn't the easiest. In PBEsol it raises the work of this parting, which isn't the easiest. In RPBE the value is within 0.05 eV of zero. They span 0.18 eV, or 180% of the largest."}, "with_the_guest_on_the_face_of_the_other_material": {"form": "added, 1.0 Å beyond the outermost plane of the face of TiN", "r²SCAN": {"guest_to_neighbours_A": {"Ti": [1.97, 1.97, 1.99], "N": [2.7, 2.71, 2.78]}, "largest_move_of_the_host_A": 0.02, "guest_Bader_charge_e": -0.73, "change_in_work_function_eV": -0.02, "segregation_energy_eV": -2.23}, "change_in_work_of_separation_eV_per_guest": {"r²SCAN": -1.03, "PBEsol": -0.98, "RPBE": -1.01}, "at_this_coverage": {"r²SCAN": {"J_m2": -0.14, "percent_of_the_clean_work": -3.7}}, "agreement": "The methods agree on the sign. In r²SCAN, PBEsol and RPBE it lowers the work of separation of the interface. They span 0.05 eV, or 5% of the largest."}, "notes_on_the_results": {"doubts": ["In r²SCAN, PBEsol and RPBE, on the faces, the cell without the guest is magnetic, and the guest can change its moments.", "The clean CoSi parts more easily within itself, so this isn't where the joint would break, and its own atoms may also gain by staying on the other face."]}}, "structure": {"about": "The lowest form at the interface, relaxed in r²SCAN, in Å, from the guest outwards. The interface is normal to z.", "cell": [[8.764, 0.0, 0.0], [-4.382, 13.147, 0.0], [-0.73, 0.115, 23.059]], "atoms": "H 0.00 0.00 0.00; Co -0.68 -0.41 -1.36; Ti 1.53 -0.87 0.70; Ti 0.03 1.81 0.65; Ti -1.48 -0.88 0.86; N -1.43 0.95 1.89; N 0.05 -1.71 1.91; N 1.51 0.92 1.88; Si 1.36 -0.41 -2.18; Si -1.63 1.70 -1.44; Co 0.44 1.72 -2.32; Ti 0.05 0.06 3.10; Si -1.60 -2.58 -1.21; Si 2.50 1.68 -1.45; Si -3.02 -0.43 -1.56; Co 0.46 -2.67 -2.14; Ti -2.91 1.84 0.73; Ti 0.03 -3.46 0.75; Ti 3.02 1.83 0.88; Si -0.88 0.41 -3.54; Co 3.44 -0.37 -1.30; Si 2.59 -2.52 -1.28; N -2.90 -1.76 1.98; N 2.96 -1.72 1.97; N 0.04 3.57 1.92; Co -0.74 3.80 -1.28; Co -1.76 -1.70 -3.32; Ti -2.90 0.07 3.16; Ti 2.96 0.03 3.12; Ti -1.42 2.67 3.10; Ti -1.42 -2.59 3.17; Ti 1.48 -2.58 3.18; Ti 1.48 2.68 3.10; Ti 4.43 -0.89 0.81; Si 1.37 3.90 -2.04; Ti -2.89 -3.55 0.76; Co 1.41 0.46 -4.40; Si 0.51 -1.79 -4.26; N -1.41 -0.82 4.39; Co 2.70 -1.75 -3.43; N 1.50 -0.83 4.38; N 0.04 1.80 4.36; Ti 2.99 -3.52 0.93; Co -1.75 2.68 -3.47; Co -3.89 1.68 -2.10; Ti 1.49 4.49 0.68; Ti -1.43 4.49 0.85; N -4.32 0.88 1.91; N -1.42 -4.29 2.01; N 1.49 -4.33 1.96; N -2.90 3.57 1.91; Si 3.57 0.42 -3.50; N 2.95 3.61 1.93; Co -0.78 -4.90 -1.14; Si 0.52 2.62 -4.35; Co 2.67 2.64 -3.50; Si -3.00 3.89 -1.82; Si -0.88 -3.99 -3.36; Co -2.99 0.46 -4.36; Si 1.36 -4.80 -1.82; N -2.88 1.81 4.38; N 2.95 1.80 4.37; N 0.05 -3.47 4.43; Co -0.81 -0.48 -5.62; Ti -1.43 0.91 5.59; Co 4.87 -2.67 -1.91; Ti 1.52 0.91 5.63; Ti 0.04 -1.70 5.65; Si -0.84 4.80 -3.43; Co 1.42 -3.92 -4.26; Ti -4.35 2.68 3.13; Co 3.51 -4.79 -1.14; Ti 4.44 -2.59 3.19; Ti 0.06 -5.20 3.19; Ti 0.04 5.30 3.17; Si -1.68 1.78 -5.68; Ti -1.44 -6.02 0.94; N 4.41 -0.83 4.39; Ti 1.49 -6.05 0.77; Si 3.57 -3.96 -3.35; Si -3.87 2.60 -4.25; N -2.88 -3.46 4.44; Ti -4.38 4.52 0.76; N 2.95 -3.47 4.45; Co 0.50 6.04 -2.03; Si -1.64 6.05 -1.23; Si -1.69 -2.61 -5.60; N 1.49 4.42 4.40; N -1.43 4.43 4.41; Co -5.21 3.70 -1.27; N 4.43 -4.37 2.02; Ti -2.87 -1.71 5.64; Si 2.72 1.77 -5.69; Ti 2.95 -1.72 5.65; Co 1.41 4.85 -4.30; Si 1.33 -0.42 -6.49; N 1.48 6.18 1.99; Ti 0.03 3.55 5.64; Si 4.91 -1.78 -4.17; Co 3.59 -0.48 -5.62; N -1.43 6.22 2.01; Si 2.72 -2.61 -5.62; Co 0.46 1.73 -6.55; Ti 2.94 -5.23 3.20; N 0.04 0.00 6.81; Ti -2.90 5.31 3.17; Co -0.81 3.94 -5.60; Co 0.46 -2.66 -6.48; Co -2.99 4.85 -4.29; Co -1.73 -6.12 -3.28; Si -3.05 -0.42 -6.47; Ti -4.36 0.94 5.63; Ti -2.88 3.55 5.64; Ti -1.43 -4.35 5.66; Ti 2.94 3.54 5.65; Ti 1.51 -4.35 5.74; N -2.86 0.08 6.80; Co -0.80 -4.85 -5.51; Si 0.52 -6.16 -4.14; N -1.43 -2.54 6.85; Co -3.87 6.04 -2.01; Co 2.67 -6.11 -3.32; N 2.95 0.04 6.86; N -1.44 2.67 6.83; N 1.49 2.63 6.85; N 1.50 -2.58 6.91; Ti 4.41 -6.11 0.79; N -4.35 4.43 4.41; N -1.42 -6.09 4.45; N 1.49 -6.10 4.46; Si 1.35 3.98 -6.45; Si 5.74 -4.91 -1.61; Co -3.91 1.73 -6.53; Si -5.20 4.77 -3.41; N -4.35 6.22 1.97; Si -0.85 0.40 -7.87; Ti 0.02 1.73 7.88; Si 1.34 -4.80 -6.38; Co -1.72 -1.74 -7.77; Si -3.04 3.97 -6.44; Co 5.78 -3.91 -4.24; Co 3.59 -4.84 -5.52; Ti -1.42 -0.74 8.05; Ti 1.49 -0.84 8.07; Co 2.66 -1.74 -7.77; Ti 4.41 -4.33 5.70; Co -1.73 2.65 -7.81; Ti 5.86 -5.20 3.22; Ti -5.81 5.30 3.17; Si -1.67 6.18 -5.57; N -4.35 2.63 6.81; Co 4.86 -2.65 -6.48; Ti 1.50 6.17 5.70; Ti -1.44 6.18 5.71; Si -6.03 5.93 -1.22; N 4.42 -2.58 6.87; Co -5.18 3.93 -5.59; Si 3.53 0.41 -7.87; N 0.02 5.24 6.89; Co 2.66 2.64 -7.81; N 0.03 -5.24 6.93; Ti 0.00 -3.43 7.98; Ti -2.89 1.82 8.03; N 4.41 -6.11 4.45; Ti 2.96 1.76 8.04; Si -0.86 -3.97 -7.78; Si 0.50 -1.78 -8.65; Co 1.39 0.45 -8.74; Si 4.91 -6.14 -4.15; Co 0.47 6.12 -6.45; Ti -4.31 -0.77 7.89; Si 0.53 2.59 -8.68; N -2.86 -5.17 6.90; N -2.88 5.29 6.90; Ti -2.87 -3.41 8.01; N 2.96 -5.21 6.96; Si -0.84 4.78 -7.80; Co -2.99 0.45 -8.73; Ti 1.46 4.33 8.06; Ti 2.98 -3.44 8.14; Ti -1.43 4.37 8.14; Si 3.53 -3.97 -7.76; Ti -4.34 6.19 5.71; Co 1.38 -3.91 -8.63; Co -3.92 6.11 -6.44; Si 5.73 -4.79 -6.38; Si -3.86 2.58 -8.67; Co -1.72 -6.12 -7.72; Co 0.68 0.62 9.95; Co 1.40 4.83 -8.67; Co -0.80 -0.48 -10.01; Ti -4.35 4.36 7.97; Si 4.91 -1.78 -8.63; Si -0.15 -1.70 10.03; Co 2.65 -6.11 -7.71; Ti -1.45 -6.14 8.08; Si -6.04 6.17 -5.58; Ti 1.50 -6.08 8.17; Co -3.00 4.82 -8.66; Si -1.66 1.76 -10.10; Si -0.19 2.94 10.03; N -5.82 5.28 6.91; Si -1.67 -2.61 -10.08; Si -5.23 4.79 -7.81; Si -1.56 0.64 10.43; Si 0.51 -6.17 -8.58; Si 2.71 1.77 -10.10; Co 3.61 -0.47 -9.99; Co -3.80 0.51 9.96; Si 2.70 -2.60 -9.99; Co -0.78 3.91 -9.96; Co 0.79 -3.86 10.12; Si 1.31 -0.41 -10.88; Ti 4.48 -6.13 7.94; Si 2.81 0.52 10.63; Si 4.05 -1.75 10.10; Co -0.80 -4.85 -9.90; Co 5.78 -3.91 -8.64; Co 0.46 1.73 -10.97; Co -2.44 -1.61 10.72; Si -1.55 -3.84 10.41; Co 1.92 -1.61 10.95; Co 0.43 -2.69 -10.92; Si -3.01 -0.43 -10.89; Co 0.64 5.17 10.09; Co 1.97 2.83 10.82; Si -4.56 2.81 10.05; Co -2.42 2.83 10.84; Co 3.60 -4.85 -9.86; Si 1.37 3.99 -10.84; Si 4.92 -6.16 -8.56; Co -3.91 1.72 -10.93; Si -1.67 6.14 -9.91; Si 1.31 -4.79 -10.72; Si -0.16 -5.95 10.23; Co -3.66 5.08 10.09; Co -5.18 3.91 -9.96; Co 4.91 -3.90 10.11; Si -3.03 3.97 -10.82; Si 2.81 -3.87 10.94; Si -1.55 4.97 10.84; Co 4.89 -2.65 -10.83; Co 0.47 6.12 -10.76; Si 3.97 -5.95 10.26; Co -2.42 -5.95 10.91; Co 1.91 -5.98 11.12; Co -3.94 6.08 -10.80; Si 5.76 -4.81 -10.75; Si -5.92 4.98 10.62; Si -6.05 6.16 -10.00"}, "notes_on_the_results": {"doubts": ["r²SCAN gives CoSi moments here that are probably that functional's error, and which have moved its values at such interfaces by up to about 30%. So the other methods are the better guide.", "In r²SCAN, at the interface, the cell without the guest is magnetic, which may be an artefact."]}, "run_times": ["relaxations with the learned potential PET-MAD, which propose the guest's sites, 4 runs (128 to 249 atoms): 167 to 596 s each on 16 vCPUs (AMD EPYC, Intel Xeon).", "r²SCAN relaxation, 4 runs (128 to 129 atoms): 131 to 432 s each on 8 vCPUs (AMD EPYC, Intel Xeon).", "r²SCAN single point, with a search for lower electronic states, in the DFT code, 8 runs (128 to 250 atoms): 32 to 314 s each on one H200.", "r²SCAN single point, with a search for lower electronic states, in the DFT code, 2 runs (129 atoms): 524 to 620 s each on 16 vCPUs (AMD EPYC).", "PBEsol stresses of the perfect crystal, for its lattice, in the DFT code (8 atoms): 11 s on 16 vCPUs (AMD EPYC).", "PBEsol single point, with a search for lower electronic states, in the DFT code (129 atoms): 245 s on 16 vCPUs (Intel Xeon).", "PBEsol single point, with a search for lower electronic states, in the DFT code, 4 runs (128 to 250 atoms): 21 to 88 s each on one H200.", "RPBE stresses of the perfect crystal, for its lattice, in the DFT code (8 atoms): 11 s on 16 vCPUs (AMD EPYC).", "RPBE single point, with a search for lower electronic states, in the DFT code (129 atoms): 238 s on 16 vCPUs (AMD EPYC).", "RPBE single point, with a search for lower electronic states, in the DFT code, 3 runs (128 to 250 atoms): 24 to 83 s each on one H100.", "r²SCAN relaxation, 4 runs (249 to 250 atoms): 16 to 75 s each on one H200.", "r²SCAN relaxation, 9 runs (250 atoms): 227 to 451 s each on 16 vCPUs (AMD EPYC).", "r²SCAN relaxation, 7 runs (249 to 250 atoms): 13 to 80 s each on one H100.", "r²SCAN single point, with a search for lower electronic states, in the DFT code, 2 runs (250 atoms): 144 to 270 s each on one H100.", "r²SCAN single point, with a search for lower electronic states, in the DFT code, in which at least one calculation stopped for want of memory, 4 runs (250 atoms): 1,685 to 3,572 s each on 32 vCPUs (AMD EPYC).", "r²SCAN single point, with a search for lower electronic states, in the DFT code (250 atoms): 2,331 s on 32 vCPUs (AMD EPYC).", "PBEsol single point, with a search for lower electronic states, in the DFT code, 2 runs (250 atoms): 47 to 75 s each on one H100.", "RPBE single point, with a search for lower electronic states, in the DFT code, 3 runs (249 to 250 atoms): 40 to 87 s each on one H200."]}